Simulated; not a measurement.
{"formula": "TiCoIrZn", "space_group": "F-43m", "property": "magnetic moments under pressure", "method": {"name": "r²SCAN, from cells of slightly less and more volume with the shape and atoms relaxed, at 0 K", "program": "dft", "known_error": "In our tests of r²SCAN on three strongly magnetic metals, the net moment's fall with pressure was within 12% of the measured one in two of them, but three times too small in YFe₂, and in 29 crystals whose d ln m/d ln V was 1 or more, another meta-GGA found no magnetic order in half, and typically differed by a factor of two in the rest."}, "notes": ["The values leave out spin–orbit coupling.", "The remaining notes are on the crystal's structure and ground state.", "r²SCAN can give a metal moments that are too large, or that the real one lacks, and can choose the wrong order."], "caution": "The crystal's structure or ground state is in some doubt; see the notes after the results.", "structure": {"cell": {"a": 5.968}, "sites": [["Ti", "4a", 0, 0, 0], ["Co", "4c", 0.25, 0.25, 0.25], ["Ir", "4d", 0.75, 0.75, 0.75], ["Zn", "4b", 0.5, 0.5, 0.5]], "relaxed_in": "r²SCAN", "starting_structure": "a calculated one from the Open Quantum Materials Database"}, "values": {"log_moment_slope_with_log_volume": 3.93, "hydrostatic_bulk_modulus_GPa": 191}, "ground_state": {"method": "r²SCAN", "program": "dft", "energy_above_hull_meV_per_atom": 0, "magnetic_order": "antiferromagnetic"}, "notes_on_the_results": {"notes": ["With 2% less and more volume (steps of 0.02 in ln V), and the shape and atoms relaxed, in the same magnetic order, the pressure changes by +3.99 and −3.65 GPa, which is a bulk modulus of 191 GPa.", "The integral of the spin density's size, which is 0.38 μB per atom, changes by −8.34% when squeezed and by +7.37% when stretched, so d ln m/d ln V is 3.93.", "The remaining notes are on the crystal's structure and ground state.", "In its magnetic order, a distortion strains the crystal by up to 0.7%, which is averaged out in the structure that is given."]}, "run_times": {"this_property": ["r²SCAN relaxation in a fixed cell, 5 runs (16 atoms, 432 k-points, spin-polarised, 1 step): 27 to 41 s each on 16 vCPUs (AMD EPYC), summing to 2.9 min."]}}